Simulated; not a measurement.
{"formula": "Sr2Sn(Se4)(OH)6·6H2O", "space_group": "P-1", "property": "Bader charges", "method": {"name": "r²SCAN+rVV10, with Bader's analysis of the density", "program": "our DFT code", "known_error": "In our tests on over 100 crystals, our DFT code's and VASP's mean charges of an element differed by 0.01 e in the median, and by about 0.3 e at most, in perchlorates, where our DFT code's match a calculation with all the electrons."}, "notes": ["Sites are numbered by element in the order of the structure's list, and are given only where an element's atoms differ by 0.05 e or more.", "A Bader charge is not an oxidation state: in a salt it's usually smaller, and in an alloy it also counts how the atoms share the space.", "Our own script averages the atoms' charges, and gives any maximum of the density on a bond between two like atoms of a non-metal or metalloid to those atoms.", "The values leave out spin–orbit coupling."], "caution": "The crystal's structure or ground state is in some doubt; see the notes after the results.", "values": {"mean_charges_e": {"Sr": 1.7, "Sn": 2.6, "O": -1.27, "H": 0.59, "Se": -0.33}, "charges_of_unlike_sites_e": {"O1": -1.28, "O2": -1.23, "O3": -1.27, "O4": -1.29, "O5": -1.3, "O6": -1.28, "H1": 0.58, "H2": 0.64, "H3": 0.57, "H4": 0.57, "H5": 0.63, "H6": 0.58, "H7": 0.58, "H8": 0.57, "H9": 0.58, "Se1": -0.14, "Se2": -0.53}, "mean_basin_volumes_Å3": {"Sr": 16.5, "Sn": 9.9, "O": 16.4, "H": 2.3, "Se": 31.7}}, "structure": {"cell": {"a": 5.903, "b": 8.368, "c": 9.376, "alpha": 96.87, "beta": 104.98, "gamma": 110.17}, "sites": [["Sr", "2i", 0.3358, 0.7035, 0.9626], ["Sn", "1a", 0, 0, 0], ["O", "2i", 0.1266, 0.8437, 0.1278], ["O", "2i", 0.1446, 0.6363, 0.665], ["O", "2i", 0.1592, 0.4954, 0.1374], ["O", "2i", 0.2583, 0.9888, 0.8928], ["O", "2i", 0.2895, 0.2256, 0.142], ["O", "2i", 0.3052, 0.3822, 0.8575], ["H", "2i", 0.0126, 0.3559, 0.3925], ["H", "2i", 0.1337, 0.2997, 0.8531], ["H", "2i", 0.2176, 0.9053, 0.2329], ["H", "2i", 0.2049, 0.9813, 0.7845], ["H", "2i", 0.2235, 0.3997, 0.1384], ["H", "2i", 0.2377, 0.5644, 0.2417], ["H", "2i", 0.2529, 0.6586, 0.6009], ["H", "2i", 0.3159, 0.2311, 0.2501], ["H", "2i", 0.3081, 0.3681, 0.7531], ["Se", "2i", 0.215, 0.0087, 0.5155], ["Se", "2i", 0.4105, 0.3062, 0.5212]], "relaxed_in": "r²SCAN+rVV10", "starting_structure": "a calculated one from the Materials Project"}, "ground_state": {"method": "r²SCAN+rVV10", "program": "our DFT code", "energy_above_hull_meV_per_atom": 0, "magnetic_order": "none"}, "notes_on_the_results": {"notes": ["The remaining notes are on the crystal's structure and ground state.", "At its size, the gap in r²SCAN+rVV10 is typically 20 to 40% too narrow, by our tests, and can be under half the real one."]}, "run_times": {"this_property": ["Our DFT code, r²SCAN+rVV10 single point with Bader charges (37 atoms, 112 k-points): 30 s on 16 vCPUs (AMD EPYC)."]}}